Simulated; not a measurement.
{"formula": "YAl3", "space_group": "P6_3/mmc", "property": "relaxed structure and ground state", "method": {"name": "r²SCAN+D4", "program": "dft", "in_general": "The crystal is relaxed with density functional theory in a plane-wave PAW code, using r²SCAN+D4, with spin. That is r²SCAN, a meta-GGA functional, with the D4 correction for dispersion forces. DFT starts from a learned potential's guess (PET-MAD or PET-OMat) where that lies near the starting structure, and from the starting structure too where the guess goes far. A few collinear magnetic orders are tried wherever a moment survives, and the relaxation keeps the starting symmetry unless such an order lowers it. All this is at 0 K, for perfectly ordered crystals, without zero-point energy, spin–orbit coupling or a Hubbard U. D4 adds an attraction between pairs of atoms, whose strength goes by their elements, their numbers of neighbours and their estimated charges, and a term for triples. For many elements the pairs' strength can change abruptly with the number of neighbours, which put steps of up to 40 meV per atom in the energies of their measured crystals as we scaled the cells. Such steps turned up with Be, Na, Mg, K, Ca, Cr, Mn, Fe, Co, Ni, Rb, Sr, Tc, Ru, Pd, In, Sn, Cs, Ba, Eu, Re, Os, Tl and Pb, though seldom with some of them. Smaller ones, of up to about 7 meV per atom, also turned up with some of the other elements, most often Mo and W."}, "values": {"volume_Å3_per_atom": 19.41, "density_g_per_cm3": 3.63, "formation_energy_eV_per_atom": -0.465, "band_gap_eV": 0.0, "magnetic_order": "none"}, "structure": {"cell": {"a": 6.259, "c": 4.578}, "sites": [["Y", "2c", "1/3", "2/3", 0.25], ["Al", "6h", 0.8548, 0.7096, 0.25]], "relaxed_in": "r²SCAN+D4", "starting_structure": "a calculated one from the Materials Project", "before_relaxation": {"space_group": "P6_3/mmc", "cell": {"a": 6.266, "c": 4.595}, "sites": [["Y", "2c", "1/3", "2/3", 0.25], ["Al", "6h", 0.8548, 0.7096, 0.25]]}}, "notes_on_the_results": {"notes": ["Relaxed YAl₃: space group P6_3/mmc, 8 atoms in the primitive cell, 19.41 Å³ per atom, 3.63 g/cm³", "Neighbours: Y has 12 Al (6 at 3.07 and 6 at 3.14 Å) [anticuboctahedron]. Al has 6 Al (2 at 2.73 and 4 at 2.78 Å) and 4 Y (2 at 3.07 and 2 at 3.14 Å).", "Formation energy: −0.465 eV per atom, from hcp Y (space group P6_3/mmc, ferromagnetic in r²SCAN+D4, unlike the real metal; the moments lower it by about 40 meV per atom) and fcc Al (space group Fm-3m).", "Magnetism: no moments survive from a start with parallel spins.", "Band gap (r²SCAN+D4): none, so it is a metal. The density of states at the Fermi level, averaged over about 0.1 eV, is 0.34 per eV per atom."]}, "run_times": {"this_calculation": ["r²SCAN+D4 single point, 4 runs (8 atoms): from 5 s (704 k-points) to 9 s (288 k-points, spin-polarised, light settings) on 4 vCPUs (AMD EPYC), summing to 26 s.", "r²SCAN+D4 relaxation (8 atoms, 288 k-points, 5 steps): 6 s on 4 vCPUs (AMD EPYC).", "r²SCAN+D4 relaxation (8 atoms, 704 k-points, 5 steps): 5 s on 16 vCPUs (Intel Xeon).", "r²SCAN+D4 single point with band energies (8 atoms, 441 k-points, bands at 148 k-points): 7 s on 4 vCPUs (AMD EPYC).", "Together these used 3.9 vCPU-minutes."]}}